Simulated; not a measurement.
{"formula": "Hf2FeIr2CuGa2", "space_group": "P-4m2", "property": "relaxed structure and formation energy", "method": {"name": "r²SCAN", "program": "dft", "known_error": "On magnetic metals in our tests, it missed measured formation enthalpies by 0.08 eV per atom and volumes by 2% on average. Its competing phases and elements may have used any of our builds. Put on one zero, their energies agreed within 0.13 meV per atom in nine of ten, but about one magnetic run in fifty ended in another state."}, "notes": ["A learned potential took the relaxation's first steps, and DFT finished it. No distortion of lower symmetry was looked for, except any that an order of spins or orbitals brings, so the crystal may be unstable against one.", "The values with spin–orbit coupling rest on a further run, with no atom moved and the spins started along c. All the others leave it out.", "The hull is built from a list of measured and predicted phases of these elements, in the same method. Most of those were relaxed by a learned potential and then loosely by DFT, which in a few left the potential's cell as it was.", "In our tests the cohesive energies of 22 transition metals missed by 0.4 eV per atom on average, and a compound carries its elements' errors in proportion.", "The states at the Fermi level are averaged over about 0.1 eV.", "A label such as Ir1 counts that element's sites, in the structure's order.", "Our list of phases has no other structure of this formula, so none was compared.", "r²SCAN puts the magnetic metals Cr, Fe and Co too low in energy beside many of their compounds, so one that has been made can seem unstable, most of all where that element is among its competing phases. In our tests, the formation energies of CoSb, Co₂P, Zr₂Co, HfCo₂, FeGe, FeSi and Cr₃Si lay about 0.1 to 0.2 eV per atom above measured ones, but those of Pt's alloys with Cr or Fe (CrPt₃, FePt, FePt₃ and Fe₃Pt) lay about as far below.", "r²SCAN can give a metal moments that are too large, or that the real one lacks, and can choose the wrong order."], "structure": {"cell": {"a": 4.394, "c": 6.267}, "sites": [["Hf", "2g", 0, 0.5, 0.2481], ["Fe", "1a", 0, 0, 0], ["Ir", "1b", 0.5, 0.5, 0], ["Ir", "1d", 0, 0, 0.5], ["Cu", "1c", 0.5, 0.5, 0.5], ["Ga", "2g", 0, 0.5, 0.755]], "relaxed_in": "r²SCAN", "before_relaxation": {"source": "a calculated one from the Open Quantum Materials Database", "space_group": "P-4m2", "cell": {"a": 4.418, "c": 6.245}, "sites": [["Hf", "2g", 0, 0.5, 0.2455], ["Fe", "1a", 0, 0, 0], ["Ir", "1b", 0.5, 0.5, 0], ["Ir", "1d", 0, 0, 0.5], ["Cu", "1c", 0.5, 0.5, 0.5], ["Ga", "2g", 0, 0.5, 0.7525]]}}, "values": {"formation_energy_eV_per_atom": -0.575, "energy_above_hull_meV_per_atom": 117, "cohesive_energy_eV_per_atom": 5.73, "band_gap_eV": 0.0, "states_at_fermi_level_per_eV_per_atom": 0.5, "unenhanced_sommerfeld_coefficient_mJ_per_K2_per_mol_of_atoms": 1.17, "density_g_per_cm3": 13.73, "volume_Å3_per_atom": 15.12, "magnetic_order": "antiferromagnetic", "kind_of_order_is_decided_in_this_method": true, "net_moment_μB_per_formula_unit": 0.0, "formation_energy_with_spin_orbit_eV_per_atom": -0.575, "band_gap_with_spin_orbit_eV": 0.0, "states_at_fermi_level_with_spin_orbit_per_eV_per_atom": 0.49, "dimensions_of_bonding": 3, "is_polar": false, "nearest_neighbours_Å": {"Fe–Ga": 2.68, "Ir–Ga": 2.68, "Hf–Fe": 2.69, "Hf–Ir": 2.69, "Hf–Cu": 2.71}, "neighbours": {"Hf": "2 Fe at 2.69 Å, 4 Ir (2 at 2.69 and 2 at 2.71 Å), 2 Cu at 2.71 Å and 6 Ga (1 at 3.09, 4 at 3.11 and 1 at 3.18 Å)", "Fe": "4 Ga at 2.68 Å, 4 Hf at 2.69 Å and 6 Ir (4 at 3.11 and 2 at 3.13 Å)", "Ir1": "4 Ga at 2.68 Å, 4 Hf at 2.69 Å, 4 Fe at 3.11 Å and 2 Cu at 3.13 Å", "Ir2": "4 Hf at 2.71 Å, 4 Ga at 2.72 Å, 4 Cu at 3.11 Å and 2 Fe at 3.13 Å", "Cu": "4 Hf at 2.71 Å, 4 Ga at 2.72 Å and 6 Ir (4 at 3.11 and 2 at 3.13 Å)", "Ga": "2 Fe at 2.68 Å, 4 Ir (2 at 2.68 and 2 at 2.72 Å), 2 Cu at 2.72 Å and 6 Hf (1 at 3.09, 4 at 3.11 and 1 at 3.18 Å)"}, "lowest_mixture_of_other_formulas": [{"formula": "HfIrGa", "space_group": "P-62m", "share_of_atoms": 0.75, "formation_energy_eV_per_atom": -0.924, "structure_is_by_analogy": true}, {"formula": "Cu", "share_of_atoms": 0.125}, {"formula": "Fe", "share_of_atoms": 0.125}], "energy_above_that_mixture_meV_per_atom": 117}, "notes_on_the_results": {"notes": ["The formation energy is relative to hcp Hf, ferromagnetic bcc Fe, fcc Ir, fcc Cu and α-Ga."]}, "run_times": {"relaxation_and_ground_state": ["The learned potential PET-OMat, first guess at the structure, which DFT may not use (8 atoms): 7 s on 4 vCPUs (AMD EPYC).", "r²SCAN single point, 15 runs: from 11 s (8 atoms, 392 k-points, light settings) to 88 s (8 atoms, 720 k-points, spin-polarised) on 4 vCPUs (AMD EPYC), summing to 11 min.", "r²SCAN single point, 6 runs (spin-polarised): from 27 s (16 atoms, 144 k-points, light settings) to 56 s (16 atoms, 250 k-points, light settings) on 16 vCPUs (AMD EPYC), summing to 4.2 min.", "r²SCAN relaxation, 8 runs (spin-polarised): from 17 s (8 atoms, 288 k-points, 5 steps) to 58 s (16 atoms, 144 k-points, 6 steps) on 16 vCPUs, summing to 4.2 min.", "r²SCAN single point (8 atoms, 288 k-points, spin-polarised, light settings): 95 s on 4 vCPUs (AMD EPYC).", "r²SCAN single point with band energies (16 atoms, 400 k-points, bands at 100 k-points, spin-polarised): 2.0 min on 16 vCPUs (Intel Xeon).", "r²SCAN single point with density of states (16 atoms, 5×5×5 k-mesh, 10×10×10 k-mesh for the density of states, spin-polarised): 45 s on 16 vCPUs (AMD EPYC).", "r²SCAN+SOC single point with density of states (16 atoms, 5×5×5 k-mesh, 10×10×10 k-mesh for the density of states): 97 s on 16 vCPUs (AMD EPYC).", "Together these used 4.2 vCPU-hours."]}}